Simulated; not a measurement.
{"material": "Al₀.₈₁₂₅Ga₀.₁₈₇₅N/AlN on Al₀.₅Ga₀.₅N(0001)", "family": "junctions of wurtzite nitrides and oxides", "design": {"substrate": "Al0.5Ga0.5N", "face": "0001", "first": "Al0.8125Ga0.1875N", "second": "AlN"}, "junction": "Al₀.₈₁₂₅Ga₀.₁₈₇₅N/AlN on Al₀.₅Ga₀.₅N(0001)", "substrate": "Al0.5Ga0.5N", "face": "0001", "method": "VASP. Each layer is strained to the substrate's lattice and relaxed in r²SCAN+rVV10. Its band edges are HSE06's, plus the shift that spin–orbit coupling gives the valence edge in r²SCAN. A superlattice of the two, relaxed in r²SCAN, lines them up. An alloy's conduction edge is the centre of its lowest unfolded valley.", "check_against_measurements": {"summary": "Against ten measured wurtzite junctions, all with GaN or ZnO as one side, changes in the barrier for holes were worse than predicting none. That comes from ScAlN on GaN, which missed a second-hand value (Jin et al., 2020, as quoted by Lonergan et al., 2026) by 0.79 eV. Our DFT code gives the same barrier within 0.01, and the cause is unchecked. Scandium was left out of these rules after that was seen. The other nine missed by 0.07 on average, where their measured barriers average only 0.11 and none is over 0.25, so they miss the bar too. Of four barriers for electrons, two came out at about half the measured value, and one at over twice it. Larger barriers are unchecked, and the gaps weren't scored.", "properties": {"barrier for electrons": {"bar": "missed, with only four measured junctions against the six needed, which were 0.18 eV off on barriers that average 0.33", "least_change_taken_as_resolved": "0.35 eV"}, "barrier for holes": {"bar": "missed, with an error in a change of 0.25 eV, or 0.09 without one junction with scandium, where predicting no change has 0.17 and the bar is half of that", "least_change_taken_as_resolved": "0.35 eV"}}, "failed": {"barrier for holes, counting one junction with scandium, which was then left out of the family": "an error in a change of 0.25 eV, against a bar of 0.09 and 0.17 for predicting no change"}}, "limits": "The atoms are at rest and the interfaces abrupt. Each layer is taken as coherent and uniform, whether or not it could be grown so. This method's gaps are mostly too small, by up to about 0.3 eV in cubic III–V compounds, 0.5 in cubic II–VI ones and 0.9 in ZnO, so it can close a narrow gap that is really open. On this polar face the layers' polarisation gives them fields. The barriers are the steps at the interfaces, without those. An alloy's small cell can split its top valence bands without any strain, which lifts its valence edge. The small cell also mixes the valleys, so the conduction edge can lie 0.3 eV above the cell's lowest level, and is then uncertain by about 0.1. The line-up is the mean over two cuts of the alloy's cell, of which the first is shown.", "definition": "A barrier is the step in energy that a carrier meets in passing from the first layer into the second, as the mean of the superlattice's two interfaces. For electrons it is the second layer's conduction edge less the first's, and for holes the first layer's valence edge less the second's.", "barriers_eV": {"HSE06": {"electrons": 0.368, "holes": 0.061}, "HSE06 with spin–orbit coupling": {"electrons": 0.368, "holes": 0.062}}, "alignment_as_calculated": "of type I, with both carriers in the first layer, though its smaller barrier is near enough to zero for the method's error to change the type", "fields_along_0001_in_the_superlattices_layers_MV_per_cm": [-1.7, 1.4], "first_layer": {"material": "Al0.8125Ga0.1875N", "cell": "one special quasirandom structure of 32 atoms", "unstrained_a_by_Vegards_law_A": 3.117, "mean_strain_in_plane_percent": 0.8, "strain_along_growth_axis_percent": -0.33, "mean_tensile_stress_in_plane_GPa": 4.0, "mean_bond_lengths_A": {"Al–N": 1.898, "Ga–N": 1.949}, "band_gap_eV": {"HSE06": 4.927, "HSE06 with spin–orbit coupling": 4.926}, "HSE06_valleys_above_conduction_edge_eV": {"Γ": [0.0], "U": [1.12, 1.11, 1.11], "K": [1.41], "M": [1.86, 1.85, 1.85]}, "r2SCAN_splitting_of_top_two_valence_bands_by_strain_and_the_cells_low_symmetry_eV": 0.158, "structure_before_relaxing": {"cell_A": [[6.284, 0.0, 0.0], [-3.142, 5.442, 0.0], [0.0, 0.0, 9.972]], "symbols": ["Al", "N", "Al", "N", "Al", "N", "Al", "N", "Al", "N", "Al", "N", "Al", "N", "Ga", "N", "Ga", "N", "Al", "N", "Al", "N", "Al", "N", "Ga", "N", "Al", "N", "Al", "N", "Al", "N"], "positions_A": [[-0.0, 1.814, 1.247], [-0.0, 1.814, 3.116], [1.571, 0.907, 3.74], [1.571, 0.907, 0.623], [-0.0, 1.814, 6.233], [-0.0, 1.814, 8.102], [1.571, 0.907, 8.726], [1.571, 0.907, 5.609], [-1.571, 4.535, 1.247], [-1.571, 4.535, 3.116], [-0.0, 3.628, 3.74], [-0.0, 3.628, 0.623], [-1.571, 4.535, 6.233], [-1.571, 4.535, 8.102], [-0.0, 3.628, 8.726], [-0.0, 3.628, 5.609], [3.142, 1.814, 1.247], [3.142, 1.814, 3.116], [4.713, 0.907, 3.74], [4.713, 0.907, 0.623], [3.142, 1.814, 6.233], [3.142, 1.814, 8.102], [4.713, 0.907, 8.726], [4.713, 0.907, 5.609], [1.571, 4.535, 1.247], [1.571, 4.535, 3.116], [3.142, 3.628, 3.74], [3.142, 3.628, 0.623], [1.571, 4.535, 6.233], [1.571, 4.535, 8.102], [3.142, 3.628, 8.726], [3.142, 3.628, 5.609]]}, "structure_after_relaxing": {"cell_A": [[6.284, 0.0, 0.0], [-3.142, 5.442, 0.0], [0.0, 0.0, 9.987]], "symbols": ["Al", "N", "Al", "N", "Al", "N", "Al", "N", "Al", "N", "Al", "N", "Al", "N", "Ga", "N", "Ga", "N", "Al", "N", "Al", "N", "Al", "N", "Ga", "N", "Al", "N", "Al", "N", "Al", "N"], "positions_A": [[0.001, 1.808, 1.241], [-0.001, 1.81, 3.147], [1.567, 0.905, 3.737], [1.536, 0.887, 0.627], [0.001, 1.812, 6.213], [0.003, 1.775, 8.103], [1.568, 0.906, 8.708], [1.571, 0.907, 5.634], [-1.576, 4.539, 1.241], [-1.575, 4.537, 3.147], [-0.006, 3.625, 3.733], [-0.034, 3.609, 0.685], [-1.572, 4.537, 6.213], [-1.603, 4.557, 8.103], [-0.003, 3.627, 8.712], [-0.003, 3.626, 5.636], [3.143, 1.815, 1.232], [3.143, 1.815, 3.195], [4.717, 0.911, 3.75], [4.749, 0.927, 0.603], [3.14, 1.813, 6.22], [3.138, 1.812, 8.128], [4.715, 0.908, 8.694], [4.713, 0.91, 5.644], [1.578, 4.539, 1.246], [1.574, 4.537, 3.206], [3.147, 3.629, 3.75], [3.177, 3.649, 0.603], [1.571, 4.535, 6.208], [1.602, 4.553, 8.106], [3.144, 3.629, 8.694], [3.145, 3.626, 5.644]]}}, "second_layer": {"material": "AlN", "cell": "four atoms", "unstrained_a_by_Vegards_law_A": 3.102, "mean_strain_in_plane_percent": 1.29, "strain_along_growth_axis_percent": -0.75, "mean_tensile_stress_in_plane_GPa": 6.1, "mean_bond_lengths_A": {"Al–N": 1.9}, "band_gap_eV": {"HSE06": 5.356, "HSE06 with spin–orbit coupling": 5.356}, "HSE06_valleys_above_conduction_edge_eV": {"Γ": [-0.0], "U": [0.86, 0.86, 0.86], "K": [0.98], "M": [1.56, 1.56, 1.56]}, "r2SCAN_splitting_of_top_two_valence_bands_eV": 0.385, "structure_before_relaxing": {"cell_A": [[3.142, 0.0, 0.0], [-1.571, 2.721, 0.0], [0.0, 0.0, 4.932]], "symbols": ["Al", "N", "Al", "N"], "positions_A": [[-0.0, 1.814, 1.233], [-0.0, 1.814, 3.082], [1.571, 0.907, 3.699], [1.571, 0.907, 0.616]]}, "structure_after_relaxing": {"cell_A": [[3.142, 0.0, 0.0], [-1.571, 2.721, 0.0], [0.0, 0.0, 4.933]], "symbols": ["Al", "N", "Al", "N"], "positions_A": [[0.0, 1.814, 1.208], [-0.0, 1.814, 3.108], [1.571, 0.907, 3.674], [1.571, 0.907, 0.642]]}}, "superlattice_before_relaxing": {"cell_A": [[6.284, 0.0, 0.0], [-3.142, 5.442, 0.0], [0.0, 0.0, 29.779]], "symbols": ["Al", "N", "Al", "N", "Al", "N", "Al", "N", "Al", "N", "Al", "N", "Al", "N", "Ga", "N", "Ga", "N", "Al", "N", "Al", "N", "Al", "N", "Ga", "N", "Al", "N", "Al", "N", "Al", "N", "Al", "N", "Al", "N", "Al", "N", "Al", "N", "Ga", "N", "Al", "N", "Ga", "N", "Al", "N", "Al", "N", "Al", "N", "Al", "N", "Al", "N", "Al", "N", "Al", "N", "Al", "N", "Al", "N", "Al", "N", "Al", "N", "Al", "N", "Al", "N", "Al", "N", "Al", "N", "Al", "N", "Al", "N", "Al", "N", "Al", "N", "Al", "N", "Al", "N", "Al", "N", "Al", "N", "Al", "N", "Al", "N"], "positions_A": [[0.001, 1.808, 1.241], [-0.001, 1.81, 3.147], [1.567, 0.905, 3.737], [1.536, 0.887, 0.627], [0.001, 1.812, 6.213], [0.003, 1.775, 8.103], [1.568, 0.906, 8.708], [1.571, 0.907, 5.634], [-1.576, 4.539, 1.241], [-1.575, 4.537, 3.147], [-0.006, 3.625, 3.733], [-0.034, 3.609, 0.685], [-1.572, 4.537, 6.213], [-1.603, 4.557, 8.103], [-0.003, 3.627, 8.712], [-0.003, 3.626, 5.636], [3.143, 1.815, 1.232], [3.143, 1.815, 3.195], [4.717, 0.911, 3.75], [4.749, 0.927, 0.603], [3.14, 1.813, 6.22], [3.138, 1.812, 8.128], [4.715, 0.908, 8.694], [4.713, 0.91, 5.644], [1.578, 4.539, 1.246], [1.574, 4.537, 3.206], [3.147, 3.629, 3.75], [3.177, 3.649, 0.603], [1.571, 4.535, 6.208], [1.602, 4.553, 8.106], [3.144, 3.629, 8.694], [3.145, 3.626, 5.644], [0.001, 1.808, 11.228], [-0.001, 1.81, 13.134], [1.567, 0.905, 13.724], [1.536, 0.887, 10.614], [-1.576, 4.539, 11.228], [-1.575, 4.537, 13.134], [-0.006, 3.625, 13.72], [-0.034, 3.609, 10.671], [3.143, 1.815, 11.219], [3.143, 1.815, 13.182], [4.717, 0.911, 13.737], [4.749, 0.927, 10.59], [1.578, 4.539, 11.232], [1.574, 4.537, 13.193], [3.147, 3.629, 13.737], [3.177, 3.649, 10.59], [-0.0, 1.814, 16.188], [-0.0, 1.814, 18.089], [1.571, 0.907, 18.655], [1.571, 0.907, 15.622], [-0.0, 1.814, 21.121], [-0.0, 1.814, 23.021], [1.571, 0.907, 23.587], [1.571, 0.907, 20.555], [-0.0, 1.814, 26.054], [-0.0, 1.814, 27.954], [1.571, 0.907, 28.52], [1.571, 0.907, 25.488], [-1.571, 4.535, 16.188], [-1.571, 4.535, 18.089], [0.0, 3.628, 18.655], [0.0, 3.628, 15.622], [-1.571, 4.535, 21.121], [-1.571, 4.535, 23.021], [0.0, 3.628, 23.587], [0.0, 3.628, 20.555], [-1.571, 4.535, 26.054], [-1.571, 4.535, 27.954], [0.0, 3.628, 28.52], [0.0, 3.628, 25.488], [3.142, 1.814, 16.188], [3.142, 1.814, 18.089], [4.713, 0.907, 18.655], [4.713, 0.907, 15.622], [3.142, 1.814, 21.121], [3.142, 1.814, 23.021], [4.713, 0.907, 23.587], [4.713, 0.907, 20.555], [3.142, 1.814, 26.054], [3.142, 1.814, 27.954], [4.713, 0.907, 28.52], [4.713, 0.907, 25.488], [1.571, 4.535, 16.188], [1.571, 4.535, 18.089], [3.142, 3.628, 18.655], [3.142, 3.628, 15.622], [1.571, 4.535, 21.121], [1.571, 4.535, 23.021], [3.142, 3.628, 23.587], [3.142, 3.628, 20.555], [1.571, 4.535, 26.054], [1.571, 4.535, 27.954], [3.142, 3.628, 28.52], [3.142, 3.628, 25.488]]}, "superlattice_after_relaxing": {"cell_A": [[6.284, 0.0, 0.0], [-3.142, 5.442, 0.0], [0.0, 0.0, 29.779]], "symbols": ["Al", "N", "Al", "N", "Al", "N", "Al", "N", "Al", "N", "Al", "N", "Al", "N", "Ga", "N", "Ga", "N", "Al", "N", "Al", "N", "Al", "N", "Ga", "N", "Al", "N", "Al", "N", "Al", "N", "Al", "N", "Al", "N", "Al", "N", "Al", "N", "Ga", "N", "Al", "N", "Ga", "N", "Al", "N", "Al", "N", "Al", "N", "Al", "N", "Al", "N", "Al", "N", "Al", "N", "Al", "N", "Al", "N", "Al", "N", "Al", "N", "Al", "N", "Al", "N", "Al", "N", "Al", "N", "Al", "N", "Al", "N", "Al", "N", "Al", "N", "Al", "N", "Al", "N", "Al", "N", "Al", "N", "Al", "N", "Al", "N"], "positions_A": [[0.001, 1.815, 1.246], [-0.0, 1.814, 3.154], [1.567, 0.905, 3.741], [1.536, 0.887, 0.648], [0.002, 1.812, 6.214], [0.003, 1.775, 8.106], [1.569, 0.906, 8.706], [1.57, 0.907, 5.638], [-1.57, 4.536, 1.246], [-1.571, 4.535, 3.154], [-0.005, 3.625, 3.744], [-0.035, 3.608, 0.648], [-1.572, 4.538, 6.214], [-1.603, 4.557, 8.106], [-0.002, 3.627, 8.71], [-0.003, 3.627, 5.646], [3.142, 1.814, 1.249], [3.143, 1.815, 3.21], [4.718, 0.911, 3.754], [4.748, 0.927, 0.628], [3.14, 1.813, 6.22], [3.139, 1.812, 8.129], [4.715, 0.909, 8.693], [4.714, 0.91, 5.649], [1.57, 4.535, 1.25], [1.572, 4.535, 3.214], [3.148, 3.63, 3.754], [3.177, 3.648, 0.628], [1.572, 4.536, 6.211], [1.603, 4.553, 8.109], [3.145, 3.629, 8.693], [3.145, 3.627, 5.649], [0.002, 1.808, 11.223], [0.0, 1.81, 13.13], [1.566, 0.904, 13.719], [1.537, 0.887, 10.613], [-1.575, 4.54, 11.223], [-1.574, 4.537, 13.13], [-0.006, 3.625, 13.711], [-0.033, 3.609, 10.673], [3.143, 1.815, 11.218], [3.143, 1.815, 13.184], [4.719, 0.911, 13.731], [4.749, 0.928, 10.591], [1.578, 4.539, 11.228], [1.575, 4.537, 13.19], [3.148, 3.631, 13.731], [3.178, 3.649, 10.591], [0.001, 1.815, 16.192], [0.001, 1.815, 18.087], [1.572, 0.907, 18.656], [1.569, 0.906, 15.618], [-0.001, 1.814, 21.12], [-0.001, 1.813, 23.017], [1.571, 0.907, 23.585], [1.571, 0.907, 20.552], [0.001, 1.814, 26.05], [0.001, 1.815, 27.945], [1.567, 0.905, 28.522], [1.571, 0.907, 25.481], [-1.569, 4.535, 16.192], [-1.57, 4.536, 18.087], [0.001, 3.629, 18.656], [-0.003, 3.626, 15.613], [-1.572, 4.535, 21.12], [-1.572, 4.535, 23.017], [-0.0, 3.628, 23.585], [0.0, 3.628, 20.552], [-1.57, 4.535, 26.05], [-1.569, 4.536, 27.945], [-0.004, 3.626, 28.522], [-0.0, 3.628, 25.48], [3.142, 1.814, 16.187], [3.141, 1.814, 18.085], [4.713, 0.907, 18.653], [4.716, 0.91, 15.625], [3.142, 1.814, 21.121], [3.142, 1.814, 23.018], [4.712, 0.907, 23.588], [4.713, 0.907, 20.55], [3.14, 1.813, 26.055], [3.139, 1.812, 27.953], [4.715, 0.908, 28.514], [4.712, 0.906, 25.485], [1.57, 4.535, 16.184], [1.57, 4.535, 18.083], [3.142, 3.628, 18.653], [3.146, 3.629, 15.625], [1.571, 4.535, 21.121], [1.571, 4.535, 23.017], [3.141, 3.628, 23.588], [3.142, 3.628, 20.55], [1.569, 4.534, 26.054], [1.567, 4.533, 27.953], [3.144, 3.629, 28.514], [3.141, 3.628, 25.485]]}, "run_times": ["r²SCAN+rVV10 relaxation of a strained layer in VASP, 2 runs (4 to 32 atoms): 96 to 664 s each on 16 vCPUs (AMD EPYC).", "r²SCAN and HSE06 levels of a strained layer in VASP, 2 runs (4 to 32 atoms): 126 to 709 s each on 16 vCPUs (AMD EPYC, Intel Xeon).", "r²SCAN levels of a strained layer, without and with spin–orbit coupling, in VASP, 2 runs (4 to 32 atoms): 39 to 384 s each on 16 vCPUs (AMD EPYC, Intel Xeon).", "r²SCAN relaxation of the superlattice in VASP, 2 runs (96 atoms): 680 to 1,874 s each on 60 vCPUs (Intel Xeon)."]}